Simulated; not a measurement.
{"formula": "HgZnF6", "space_group": "P-1", "property": "band gap", "method": {"name": "HSE06, without phonons or spin–orbit coupling, but for the values that name the coupling", "program": "dft", "known_error": "In our tests on 31 oxides and halides of Zn, Cd, Ga, In, Ge, Sn or Sb, HSE06's gap was nearly always narrower than the measured one, by 0.55 eV on average."}, "notes": ["HSE06's band edges were sought on its k-mesh, at points where the ground state's bands lie at or near their edges, and where its own levels pointed to a narrower gap. So a place that symmetry doesn't fix is usually taken from those bands, and is only rough.", "The change that spin–orbit coupling makes to the gap is from HSE06 made self-consistent with it.", "Coordinates of k are in the reciprocal axes of the conventional cell."], "caution": "The crystal's structure or ground state is in some doubt; see the notes after the results.", "values": {"band_gap_eV": 0.44, "gap_type": "indirect", "valence_top_at": "Γ", "conduction_bottom_at": "zone-boundary point k = (0.5, 0, 0)", "least_direct_gap_eV": 0.75, "least_direct_gap_at": "near k = (0.21, 0, −0.18)", "band_gap_with_spin_orbit_eV": 0.5, "least_direct_gap_with_spin_orbit_eV": 0.8}, "structure": {"cell": {"a": 5.125, "b": 5.195, "c": 5.52, "alpha": 66.36, "beta": 63.72, "gamma": 63.49}, "sites": [["Hg", "1a", 0, 0, 0], ["Zn", "1h", 0.5, 0.5, 0.5], ["F", "2i", 0.117, 0.77, 0.7324], ["F", "2i", 0.2809, 0.5799, 0.2778], ["F", "2i", 0.3619, 0.1403, 0.765]], "relaxed_in": "r²SCAN", "starting_structure": "a calculated one from the Alexandria database"}, "ground_state": {"method": "r²SCAN", "program": "dft", "energy_above_hull_meV_per_atom": 73, "band_gap_eV": 0.0, "band_gap_with_spin_orbit_eV": 0.0, "magnetic_order": "none"}, "notes_on_the_results": {"notes": ["The remaining notes are on the crystal's structure and ground state.", "The ground state's bands, in r²SCAN, touch or overlap only slightly, and that functional can close a real gap."]}, "run_times": {"this_property": ["HSE06 single point with band energies, 6 runs (8 atoms): from 21 s (100 k-points, bands at 15 k-points) to 27 s (150 k-points, bands at 7 k-points) on 16 vCPUs (Intel Xeon), summing to 2.4 min.", "HSE06+SOC single point with band energies, 3 runs (8 atoms, 100 k-points): from 1.7 min (bands at 2 k-points) to 4.6 min (bands at 14 k-points) on 16 vCPUs (Intel Xeon), summing to 9.6 min.", "Together these used 3.2 vCPU-hours."]}}